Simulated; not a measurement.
{"formula": "Mn3O4", "space_group": "I4_1/amd", "property": "relaxed structure and ground state", "method": {"name": "PBEsol", "program": "dft", "in_general": "The crystal is relaxed with density functional theory in a plane-wave PAW code, using PBEsol, a GGA functional, with spin. DFT starts from a learned potential's guess (PET-MAD or PET-OMat) where that lies near the starting structure, and from the starting structure too where the guess goes far. A few collinear magnetic orders are tried wherever a moment survives, and the relaxation keeps the starting symmetry unless such an order lowers it. All this is at 0 K, for perfectly ordered crystals, without zero-point energy, spin–orbit coupling, a Hubbard U or long-range dispersion forces."}, "caution": "Some of these results are doubtful; see the notes after them.", "structure": {"origin_choice": 2, "cell": {"a": 5.687, "c": 9.299}, "sites": [["Mn", "4a", 0, 0.75, 0.125], ["Mn", "8d", 0, 0, 0.5], ["O", "16h", 0, 0.0246, 0.2558]], "relaxed_in": "PBEsol", "starting_structure": "a measured one from the Crystallography Open Database", "before_relaxation": {"space_group": "I4_1/amd", "origin_choice": 2, "cell": {"a": 5.769, "c": 9.46}, "sites": [["Mn", "4a", 0, 0.75, 0.125], ["Mn", "8d", 0, 0, 0.5], ["O", "16h", 0, 0.0277, 0.2592]]}}, "values": {"volume_Å3_per_atom": 10.74, "density_g_per_cm3": 5.05, "formation_energy_eV_per_atom": -1.576, "band_gap_eV": 0.7, "least_direct_gap_eV": 0.74, "magnetic_order": "antiferromagnetic", "net_spin_moment_μB_per_formula_unit": 0.0, "largest_atomic_spin_moment_μB": 3.63}, "measured": ["Measured at 295 K: a = 5.769 Å and c = 9.460 Å (Baron et al., American Mineralogist 83, 786, 1998; COD 9001963). The relaxed volume is 4.5% smaller. In the measured cell, the relaxed fractional coordinates put every atom within 0.04 Å of its measured place."], "notes_on_the_results": {"notes": ["Relaxed Mn₃O₄: space group I4_1/amd, 14 atoms in the primitive cell, 10.74 Å³ per atom, 5.05 g/cm³", "Neighbours: Mn1 has 4 O at 1.98 Å [MnO₄ tetrahedron, angles 104 to 112°]. Mn2 has 6 O (4 at 1.91 and 2 at 2.28 Å) [MnO₆ octahedron, uneven bonds, angles 84 to 96°]. O has 4 Mn (2 at 1.91, 1 at 1.98 and 1 at 2.28 Å). The shortest Mn–Mn distance is 2.84 Å.", "Formation energy: −1.576 eV per atom, from α-Mn (space group I-43m, taken as ferrimagnetic, unlike the real metal) and O₂ molecules.", "Magnetism: antiferromagnetic, with no net moment. Spins are opposed in all of the Mn2–Mn2 pairs at 2.84 Å and in half at 3.07 Å. The spins form (110) layers 1.0 Å apart, two up and two down. The moments within atomic spheres, whose radii are about 0.4 of each atom's shortest bond and so grow with it, are Mn1 ±3.63, Mn2 ±2.99, O ±0.04 μB.", "This is the lowest state found from 16 collinear starts. On the structure relaxed from parallel spins, rougher runs with fewer k-points give the states these energies in meV per Mn, by the share of pairs that are opposed: this order (all of Mn2–Mn2 at 2.88 Å, half of Mn1–Mn2 at 3.42 Å and all of Mn1–Mn1 at 3.71 Å), −166; half of Mn2–Mn2 at 2.88 Å, 3/4 of Mn1–Mn2 at 3.42 Å and none of Mn1–Mn1 at 3.71 Å, −163; all of Mn2–Mn2 at 2.88 Å, half of Mn1–Mn2 at 3.42 Å and half of Mn1–Mn1 at 3.71 Å, −161; parallel, 0. With each relaxed and with the full k-points, this state lies 184 meV per Mn below parallel spins. The list leaves out further states, from −157 up. In the list, the state at 0 is a metal.", "By our own fit to the orders' energies, the couplings compete. So a non-collinear order, which this search leaves out, may be lower on the undistorted crystal, although this order's distortion can make up for that.", "This order strains the crystal by up to 0.9% and shifts atoms by up to 0.05 Å, which is averaged out in the structure above. Before that averaging, Mn2 has 6 O (4 at 1.89 to 1.94 and 2 at 2.27 to 2.29 Å).", "Band gap (PBEsol): 0.70 eV, indirect, from a point near k = (0.32, 0.32, 0) to a point near k = (0.5, 0.5, 0.33). The least direct gap is 0.74 eV, at a point near k = (0.5, 0.47, 0.29). Here k is in the reciprocal axes of the conventional cell."], "on_the_method": {"caveats": ["By our own fit to the orders' energies, the couplings compete. So a non-collinear order, which this search leaves out, may be lower on the undistorted crystal, although this order's distortion can make up for that."]}}, "run_times": {"this_calculation": ["PBEsol single point, 16 runs (spin-polarised): from 8 s (14 atoms, 75 k-points) to 87 s (14 atoms, 5×5×5 k-mesh, light settings) on 4 vCPUs (Intel Xeon), summing to 10 min.", "PBEsol single point, 7 runs (spin-polarised): from 17 s (28 atoms, 64 k-points, light settings) to 3.0 min (28 atoms, 128 k-points) on 16 vCPUs (Intel Xeon), summing to 7.3 min.", "PBEsol relaxation, 5 runs (spin-polarised): from 50 s (14 atoms, 5×5×5 k-mesh, 6 steps) to 4.7 min (28 atoms, 75 k-points, 8 steps) on 16 vCPUs, summing to 11 min.", "PBEsol single point with band energies, 2 runs (14 atoms, 256 k-points, spin-polarised): 31 s (bands at 35 k-points) and 52 s (bands at 243 k-points) on 16 vCPUs (Intel Xeon).", "Together these used 6.1 vCPU-hours."]}}